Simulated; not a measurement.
{"formula": "BaNi2Ga", "space_group": "R-3m", "property": "optical response and colour of a metal", "method": {"name": "r²SCAN", "program": "dft", "known_error": "In our tests on 21 metals, its reflectance near 633 nm missed the measured one by 4 percentage points in the median, but by 19 to 28 in copper, TiN and AuAl₂, and in an earlier test by 38 in VN."}, "notes": ["The spectrum is that of independent particles, without local fields or spin–orbit coupling. The free electrons' damping isn't calculated, but taken as 0.1 eV. The transitions between bands are smeared by 0.1 eV, and their lifetimes, which would smooth peaks and dips, are left out.", "A reflectance is a flat surface's at normal incidence, and the colour is that of its mirror reflection in daylight. They and ε are means over polarisations. The film is free-standing and has that mean ε, and the sunlight is AM1.5G. The sphere is far smaller than the wavelength, and a value for a range is a mean over photon energy. The dip is the lowest clear local minimum from 390 to 750 nm, and its place is only rough.", "The lowest plasmon is taken as the first energy at which ε₁ rises through zero with an ε₂ under 2, or under 5 if that zero is sharp. The strongest peak of energy loss can lie far higher. Over 8 eV ε₁ often grazes zero, so the plasmon can be many eV wide, and another zero could have counted. Its energy hasn't been tested against measurement."], "values": {"unscreened_plasma_energy_of_free_electrons_eV": 3.84, "least_unscreened_plasma_energy_over_polarisations_eV": 1.84, "polarisation_of_plasmon_and_onset": "across c", "lowest_plasmon_eV": 10.49, "interband_onset_eV": null, "reflectance_percent": {"450 nm": 51, "550 nm": 48, "633 nm": 50, "650 nm": 50}, "permittivity_at_633_nm": {"ε1": -1.5, "ε2": 12}, "dip_in_reflectance": {"wavelength_nm": 570, "reflectance_percent": 47}, "interband_ε2": {"0.5 eV": 74, "0.75 eV": 20, "1 eV": 13, "1.25 eV": 12, "1.5 eV": 15, "2 eV": 12, "3 eV": 8.8, "5 eV": 4.0}, "plasmonic_quality_−ε1/ε2_at_633_nm": 0.12, "colour_CIELAB": {"L*": 75, "a*": 0, "b*": -2, "C*": 2}, "sunlight_absorbed_by_an_opaque_piece_percent": 43, "daylight_through_a_10_nm_film_percent": 35, "width_of_hyperbolic_range_eV": 0.0, "absorption_of_a_small_sphere_in_water_um2_per_um3": {"400 to 700 nm": 22, "700 to 1350 nm": 7.2}, "mean_interband_ε2_from_800_to_2500_nm": 21}, "structure": {"cell": {"a": 4.184, "c": 16.451}, "sites": [["Ba", "3a", 0, 0, 0], ["Ni", "6c", 0, 0, 0.1828], ["Ga", "3b", 0, 0, 0.5]], "relaxed_in": "r²SCAN", "starting_structure": "a calculated one from the Open Quantum Materials Database"}, "ground_state": {"method": "r²SCAN", "program": "dft", "energy_above_hull_meV_per_atom": 0, "magnetic_order": "none"}, "notes_on_the_results": {"notes": ["The free electrons' plasma energy is 3.84 eV (4.5 across c and 1.8 along c). The plasmon is given for light polarised across c, where the crystal conducts best. That polarisation's ε₁ first rises through zero at 5.57 eV, but with an ε₂ of 3.0 that is too damped to count as a plasmon. With such a loss a zero counts only if its width is under a fifth of its energy, and this one's width is 1.34 eV. The lowest zero that is sharp, or has little loss, is the plasmon at 10.49 eV.", "Up to 8 eV, the mean ε₂ of the transitions between bands has local peaks of 5.2 at 6.5 eV and 4.6 at 7.5 eV. For light polarised across c, the ε₂ of the transitions between bands is already over 1 at 0.3 eV, the lowest energy that is looked at, so no onset is given. A clear window, in which it stays under 1 just above the plasmon, is looked for only where the plasmon lies under 5 eV.", "At 633 nm, by axis, ε is −4.7 + 12i across c and 5.0 + 11i along c. Depending on the polarisation, it reflects 55% across c and 39% along c, a contrast of 16 points.", "Between 0.5 and 5 eV, a small sphere of it in water absorbs with its most prominent peak at 3.68 eV, where its cross-section for each volume is 90 μm² per μm³ and ε is −2.6 + 3.3i for the polarisation that absorbs most. The sphere's plasmon needs ε₁ near −3.5 and a small ε₂.", "From 0.92 eV to 2.87 eV, ε₁ is negative for one polarisation and positive for another, and that is the widest of several such stretches. But to count as hyperbolic it has to be larger in size than ε₂ in both, and no such range is 0.05 eV wide. Within that stretch it comes nearest at 1.20 eV, where ε is −15 + 15i across c and 9.0 + 9.1i along c."]}, "run_times": {"this_property": ["r²SCAN single point with independent-particle optics (4 atoms, 864 k-points, 40 empty bands): 24 min on 4 vCPUs (AMD EPYC)."]}}